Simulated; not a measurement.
{"formula": "C21H17N", "space_group": "P-1", "property": "orbital make-up of the electronic states", "method": {"name": "r²SCAN+rVV10, with Löwdin's projections of the states", "program": "our DFT code", "known_error": "In our tests on 61 crystals, our DFT code and VASP agreed within 0.05 eV on a centre and 1 point on a share nine times in ten, but another choice of orbitals often changes a share by 10 to 60% of itself, and typically moves a centre by 0.1 eV, or by 0.3 for an early metal's d and 0.7 for a metal's p."}, "notes": ["Our DFT code projects the states on free atoms' orbitals, made orthogonal by Löwdin's method, and our own script averages over energy, so counts and shares are approximate.", "A shell's centre is the mean energy of the middle 80% of its filled states, over all its element's atoms, and its marks are the means around their 10% and 90% points. Its count includes its share of the bonds, so a formally empty shell has one too.", "What a shell has below the lowest energy that is counted, as in the 2s bands of N, O and F, is left out, so its count can be short.", "Energies are from the valence-band top, and states are counted down to −12 eV. A shell may have gaps between its marks, so its centre is a mean and needn't be a level. Weight in a distant band can pull a mark far out, and the centre too.", "The shares of the highest filled and the lowest empty state are means over any states that are degenerate with them. Those within 0.3 eV can differ, since a flatter band nearby can outweigh that state.", "The rest of the states lies in shells that aren't named, such as most elements' outer s, or in no orbital, as between the atoms.", "The remaining notes are on the crystal's structure and ground state.", "In a crystal of molecules, the gap in r²SCAN+rVV10 was typically 35 to 45% narrower than by G₀W₀ in our tests."], "structure": {"cell": {"a": 8.391, "b": 8.765, "c": 10.205, "alpha": 79.03, "beta": 79.49, "gamma": 89.39}, "sites": [["C", "2i", 0.0094, 0.2361, 0.4879], ["C", "2i", 0.0269, 0.7378, 0.6436], ["C", "2i", 0.0818, 0.365, 0.2415], ["C", "2i", 0.0909, 0.8628, 0.4076], ["C", "2i", 0.1569, 0.3103, 0.5153], ["C", "2i", 0.1616, 0.814, 0.6655], ["C", "2i", 0.2005, 0.9283, 0.0258], ["C", "2i", 0.2045, 0.7678, 0.0704], ["C", "2i", 0.2282, 0.9349, 0.4299], ["C", "2i", 0.2623, 0.9119, 0.5607], ["C", "2i", 0.2596, 0.2911, 0.8726], ["C", "2i", 0.3116, 0.434, 0.7905], ["C", "2i", 0.3205, 0.9984, 0.9201], ["C", "2i", 0.3261, 0.6798, 0.0108], ["C", "2i", 0.3474, 0.1607, 0.8505], ["C", "2i", 0.4472, 0.9866, 0.2498], ["C", "2i", 0.4435, 0.9097, 0.8606], ["C", "2i", 0.4473, 0.7507, 0.9048], ["C", "2i", 0.4492, 0.4462, 0.6892], ["C", "2i", 0.4618, 0.6848, 0.3333], ["C", "2i", 0.4865, 0.1719, 0.7476], ["H", "2i", 0.0265, 0.3908, 0.151], ["H", "2i", 0.0609, 0.8866, 0.3069], ["H", "2i", 0.1105, 0.4749, 0.2688], ["H", "2i", 0.1061, 0.9961, 0.0736], ["H", "2i", 0.1121, 0.7109, 0.1533], ["H", "2i", 0.1503, 0.4374, 0.4971], ["H", "2i", 0.1723, 0.2705, 0.6199], ["H", "2i", 0.1527, 0.2822, 0.9518], ["H", "2i", 0.1969, 0.3081, 0.2154], ["H", "2i", 0.1883, 0.7975, 0.7674], ["H", "2i", 0.2656, 0.2813, 0.4483], ["H", "2i", 0.2444, 0.5374, 0.8046], ["H", "2i", 0.3265, 0.5553, 0.0473], ["H", "2i", 0.3667, 0.9705, 0.5792], ["H", "2i", 0.3552, 0.6738, 0.4124], ["H", "2i", 0.4589, 0.3171, 0.1434], ["H", "2i", 0.4868, 0.5589, 0.6265], ["N", "2i", 0.3258, 0.037, 0.3233]], "relaxed_in": "r²SCAN+rVV10", "starting_structure": "a measured one from the Crystallography Open Database"}, "values": {"filled_shells": {"C 2p": {"electrons_per_atom": 2.8, "centre_eV": -4.98, "lower_mark_eV": -9.3, "upper_mark_eV": -1.3}, "H 1s": {"electrons_per_atom": 0.7, "centre_eV": -5.75, "lower_mark_eV": -9.8, "upper_mark_eV": -3.4}, "N 2p": {"electrons_per_atom": 3.5, "centre_eV": -3.84, "lower_mark_eV": -9.0, "upper_mark_eV": -0.6}}, "shares_within_0.3_eV_of_the_valence_band_top_percent": {"C 2p": 71, "N 2p": 20, "H 1s": 4, "the rest": 5}, "shares_within_0.3_eV_of_the_conduction_band_bottom_percent": {"C 2p": 72, "N 2p": 24, "the rest": 4}, "shares_of_the_highest_filled_state_percent": {"C 2p": 75, "N 2p": 16, "H 1s": 4, "the rest": 5}, "shares_of_the_lowest_empty_state_percent": {"C 2p": 71, "N 2p": 24, "the rest": 4}}, "ground_state": {"method": "r²SCAN+rVV10", "program": "our DFT code", "energy_above_hull_meV_per_atom": 158, "magnetic_order": "none"}, "run_times": {"this_property": ["Our DFT code, r²SCAN+rVV10 single point with density of states (78 atoms, 3×3×3 k-mesh, 294-point k-mesh for the density of states): 2.9 min on 16 vCPUs (AMD EPYC)."]}}